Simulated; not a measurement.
{"formula": "ScAlSi2", "space_group": "I-4m2", "property": "electric field gradients and quadrupole couplings", "method": {"name": "r²SCAN", "program": "dft", "known_error": "In our tests on 74 crystals, 83 quadrupole couplings of various elements lay typically 10% from the measured ones, and within 25% four times in five, though small ones can be far off."}, "notes": ["The gradients are for atoms at rest. Vzz is the tensor's principal value of largest size. A coupling is the size of eQVzz/h, for the isotope's tabulated quadrupole moment Q (Stone, IAEA, INDC(NDS)-0833, 2021). A site's number counts its element's sites in the structure's order."], "caution": "Some of these results are doubtful; see the notes after them.", "values": {"sites": {"Sc": {"Vzz_1e21_V_per_m2": 0.05, "asymmetry": 0.0, "isotope": "45Sc", "quadrupole_coupling_size_MHz": 0.252, "highest_NQR_line_MHz": 0.054}, "Al": {"Vzz_1e21_V_per_m2": -0.65, "asymmetry": 0.0, "Vzz_axis": "along c", "isotope": "27Al", "quadrupole_coupling_size_MHz": 2.29, "highest_NQR_line_MHz": 0.687}, "Si1": {"Vzz_1e21_V_per_m2": 6.51, "asymmetry": 0.0}, "Si2": {"Vzz_1e21_V_per_m2": 1.47, "asymmetry": 0.0}}}, "structure": {"cell": {"a": 3.787, "c": 8.77}, "sites": [["Sc", "2a", 0, 0, 0], ["Al", "2c", 0, 0.5, 0.25], ["Si", "2b", 0, 0, 0.5], ["Si", "2d", 0, 0.5, 0.75]], "relaxed_in": "r²SCAN", "starting_structure": "a calculated one from the Alexandria database"}, "ground_state": {"method": "r²SCAN", "program": "dft", "energy_above_hull_meV_per_atom": 148, "magnetic_order": "none"}, "notes_on_the_results": {"notes": ["By Löwdin's projections, Al's p orbital along the axis of Vzz holds 0.77 electrons, and the two across it 0.68 each on average. These counts move charge from anions to cations, so they compare only between sites with like neighbours, and to about 0.03 electron. In our tests an imbalance of under 0.2 electron followed the gradient poorly.", "At Sc, Si1 and Si2, a coarser mesh of k-points may change the gradient by up to a quarter, or by 0.04 × 10²¹ V/m² where it is small."]}, "run_times": {"this_property": ["r²SCAN single point with electric field gradients (4 atoms, 16,200 k-points): 17 s on 16 vCPUs (Intel Xeon).", "r²SCAN single point with electric field gradients (4 atoms, 6,912 k-points): 25 s on 4 vCPUs (Intel Xeon).", "r²SCAN single point (4 atoms, 3,888 k-points): 25 s on 4 vCPUs (Intel Xeon).", "Together these used 7.9 vCPU-minutes."]}}